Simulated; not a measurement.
{"formula": "SrTc2F11", "space_group": "I4/mcm", "property": "band gap", "method": {"name": "HSE06, without phonons or spin–orbit coupling", "program": "dft", "known_error": "In our one test on a magnet of a 4d or 5d metal HSE06's gap was about 2 eV wider than the measured one, and in 44 magnetic insulators of 3d metals it missed by 0.7 eV on average."}, "notes": ["Whether the gap is direct is judged in the zone of the magnetic cell, which is twice as large as the crystal's primitive cell and folds its bands.", "The remaining notes are on the crystal's structure and ground state.", "r²SCAN can choose the wrong magnetic order, or give one to a crystal that really has none."], "caution": "The crystal's structure or ground state is in some doubt; see the notes after the results.", "values": {"band_gap_eV": 0.65, "gap_type": "direct", "least_direct_gap_eV": 0.65}, "structure": {"cell": {"a": 8.973, "c": 10.783}, "sites": [["Sr", "4a", 0, 0, 0.25], ["Tc", "8h", 0.1587, 0.6587, 0], ["F", "4d", 0, 0.5, 0], ["F", "8h", 0.3019, 0.8019, 0], ["F", "32m", 0.0552, 0.232, 0.3747]], "relaxed_in": "r²SCAN", "starting_structure": "a calculated one from the Alexandria database"}, "ground_state": {"method": "r²SCAN", "program": "dft", "energy_above_hull_meV_per_atom": 0, "band_gap_eV": 0.13, "magnetic_order": "antiferromagnetic", "kind_of_order_is_decided_in_this_method": false}, "notes_on_the_results": {"notes": ["The remaining notes are on the crystal's structure and ground state.", "In its magnetic order, a distortion shifts atoms by up to 0.01 Å, which is averaged out in the structure that is given."]}, "run_times": {"this_property": ["HSE06 single point with band energies, 3 runs (56 atoms, 8 k-points, bands at 5 k-points, spin-polarised): 1.9 to 2.2 min each on 32 vCPUs (Intel Xeon), summing to 6.2 min.", "PBEsol+U single point, 6 runs (56 atoms, 4 k-points, spin-polarised): 17 to 87 s each on 4 vCPUs (Intel Xeon), summing to 4.8 min.", "PBEsol+U search for the lowest filling of the orbitals (56 atoms, 4 k-points, spin-polarised, light settings): 3.0 min on 16 vCPUs (Intel Xeon).", "Together these used 4.4 vCPU-hours."]}}